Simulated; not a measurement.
{"formula": "K4HgAs2", "space_group": "R-3m", "property": "vacancy", "of": {"defect": "Hg vacancy", "ends_as": "As on Hg's site beside a vacancy of As", "charge": 0}, "method": {"name": "r²SCAN+rVV10 supercell, relaxed in a fixed cell", "program": "dft", "known_error": "In 25 pure metals the vacancy's energy was 0.3 eV from the measured one on average and up to 1.1 eV off, and five vacancies other than O's in compounds with a gap were 0.2 to 1.1 eV too low; no alloy or metallic compound was checked, and of magnetic compounds only two oxides, whose O vacancies were 0.3 and 0.9 eV too high."}, "notes": ["It is in a supercell of 63 atoms that repeats every 12.7 Å.", "In the compound the chemical potential of Hg is at most its element's, and wherever it is lower, the vacancy costs less by as much.", "Only the neutral defect was calculated, though in a crystal with a gap a charged one may cost less.", "The values leave out spin–orbit coupling.", "The remaining notes are on the crystal's structure and ground state.", "Without spin–orbit coupling, a narrow gap in r²SCAN+rVV10 of a compound of Sb, Te, Hg or Tl can be too wide as well as too narrow."], "caution": "Some of these results are doubtful; see the notes after them.", "values": {"formation_energy_with_its_atom_put_in_its_element_eV": 1.8, "element_as": "solid Hg (space group R-3m)", "change_of_net_moment_muB": 0.0}, "structure": {"cell": {"a": 5.7, "c": 27.749}, "sites": [["K", "6c", 0, 0, 0.2073], ["K", "6c", 0, 0, 0.3878], ["Hg", "3a", 0, 0, 0], ["As", "6c", 0, 0, 0.0894]], "relaxed_in": "r²SCAN+rVV10", "starting_structure": "a measured one from the Crystallography Open Database"}, "ground_state": {"method": "r²SCAN+rVV10", "program": "dft", "energy_above_hull_meV_per_atom": 0, "magnetic_order": "none"}, "notes_on_the_results": {"notes": ["With no atom moved, it would take 2.80 eV in a run without spin, and perhaps far less with spin.", "Relaxing moves the nearest atoms: 2 As by 0.32 to 1.98 Å inwards. One As atom moves into the empty site and leaves its own, so the defect is an antisite beside a vacancy of As. The distances that shorten by 0.4 Å or more, to under 3.6 Å, are 3 As–K from 5.17 to 3.57 Å and 1 As–As from 4.96 to 2.65 Å.", "The crystal's gap in r²SCAN+rVV10 is 1.07 eV, and the vacancy leaves 4.0 electrons in it, about 0.7 eV above the valence band.", "A learned potential (PET-OMat) gave DFT its first guess. It also pushed the atoms around this vacancy to look for other minima, and the lowest that it reached in that way led DFT to the form that counts. Such a search can miss a still lower one. A further starting structure for DFT had a new bond between two of the vacancy's anions. That gave no clearly lower form. Also relaxed: the same site from its first guess, 0.06 eV higher (its largest move is As's 1.28 Å, its shortest new contact is As–As at 2.62 Å and its highest filled level lies about 0.7 eV above the valence band)."]}, "run_times": {"this_property": ["The learned potential PET-OMat, relaxations of a supercell with a vacancy (62 atoms, 1 defect position): 46 s on 16 vCPUs (Intel Xeon).", "r²SCAN+rVV10 relaxation in a fixed cell, 5 runs (4 k-points): from 56 s (62 atoms, 7 steps) to 2.3 min (62 atoms, 14 steps) on 16 vCPUs, summing to 7.1 min.", "r²SCAN+rVV10 single point, 12 runs: from 25 s (62 atoms, 8 k-points) to 1.8 min (63 atoms, 8 k-points) on 16 vCPUs, summing to 10 min.", "r²SCAN+rVV10 single point, 2 runs (7 atoms): 18 s (36 k-points) and 27 s (72 k-points) on 4 vCPUs (Intel Xeon).", "Together these used 4.9 vCPU-hours.", "Its runs, timed or not, include those on the perfect crystal, but not any shared ones behind its element's energy."]}}